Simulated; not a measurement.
{"material": "amorphous Al₂SiO₅", "defect": "As in place of Al", "method": "These results are calculated by density functional theory, in the hybrid HSE06 unless a key names another functional. The film is modelled by 6 periodic cells, with no surface, which were chosen from 8 for a low energy, a wide gap and few dangling bonds. First the learned potential PET-MAD-S 1.6 quenched them from the melt at about 70 K/ps, with springs to keep hot anions from pairing. r²SCAN then aged each by keeping whichever of over 100 local disturbances lowered it, and r²SCAN+rVV10 relaxed it to zero stress. Plain r²SCAN then relaxed its atoms once more. Each site is a random Al atom of a cell. The film only relaxes about the defect, and isn't melted or annealed with it, so an impurity that was there during growth may be bonded otherwise. Our plane-wave PAW DFT code relaxed each charge at fixed volume and spin, first in r²SCAN (500 eV) from distorted starts and from the neighbouring charges' structures, and then in HSE06 (450 eV) from the best of those, at the k-point (¼, ¼, ¼), with Γ too for the band edges. Spin–orbit coupling and zero-point motion are left out. Charged cells have Kumagai and Oba's correction, and vertical levels that of Gake et al., both in our own code, with the film's dielectric constants from perturbation theory in r²SCAN, at Γ in one to three of its cells.", "known_error": "In our tests, mostly on vacancies, H and main-group guests in oxides and nitrides, a site's thermodynamic level in HSE06 moved by 0.05 eV in VASP at the same structures (root mean square), by 0.2 in a cell four times as large, and by 0.2 with 60% more starts, which moved a mean of six sites by 0.1. Most hardly moved, and a few by 1 eV or more. Those starts moved HSE06's vertical levels by 0.4 eV, and formation energies in both HSE06 and r²SCAN by 0.2, apart from two sites in Si₃N₄. Where we compared them, HSE06's gaps of such cells lay from about 1.5 eV under measured ones (SiO₂ and AlN) to about 1 over (Nb₂O₅), so whether a level near an edge is in a real film's gap isn't settled.", "check_against_measurements": "In HSE06, eleven vertical levels in amorphous oxides were 0.9 eV from measured absorption, photoemission and detrapping energies (root mean square), which misses our bar of 0.6, though an absorption also has the attraction that these leave out. The error in a change was 1.2 eV, against 2.1 for predicting none. HSE06's thermodynamic levels in two silicate glasses failed against redox potentials in melts: under 80% of pairs were in order, and changes were worse than predicting none. A melt compensates each charge and these cells don't, and the errors follow the defect's charge, by about 1 eV for each unit.", "warnings": ["Some of these results are doubtful; see the notes after them."], "definitions": "A level is the Fermi level at which two relaxed charges are equal in energy, whatever barrier lies between them. A vertical level keeps the atoms of its first charge, and has no attraction between electron and hole. Each method's edges are its own highest filled and lowest empty levels of the same cell with nothing added. They can be tail states, and they and the film's own traps can lie on the miscoordinated atoms that a fast quench leaves. U is the level at which a charge gains an electron less that at which it loses one. It is given only at sites where every carrier is on or beside the defect, and the spin on the As changes in both steps with no bond between anions made or broken, so its mean needn't be the difference of the mean levels. A carrier counts as spread if under about half of it lies in a sphere of 15 atoms' volume. So small a cell can't hold a shallow, hydrogen-like state. A state with no unpaired electron is spin-restricted. Each method has its own state of each charge, which is the lowest that it found, except that one with a spread carrier has to be 0.7 eV lower to count, and one with a carrier trapped elsewhere 0.5 eV. Charges that weren't tried can be lower, as the film itself can trap further carriers. A bond is any contact within 0.45 Å of the covalent radii's sum that no third atom bridges at over 80°. Formation energies have the Fermi level at the method's own valence edge, and exchange atoms with black As and fcc Al. They leave out what the glass itself gained, where undoing the defect shows a gain. If the As held all the change, its formal valence would be the charge plus 3. An atom's spin or share is that in its Voronoi cell.", "charges_tried": ["+2", "+1", "0", "−1"], "site": "1 of 6", "place_angstrom": [4.6, 1.28, 4.13], "bonds_of_the_Al_that_was_there_in_r2scan": "O at 1.79, O at 1.80, O at 1.81, O at 1.91 Å", "the_host_cells_atoms_by_number_of_bonds_in_r2scan": {"Al": {"4": 12, "5": 13, "6": 3}, "O": {"2": 24, "3": 45, "4": 1}, "Si": {"4": 14}}, "structure_before_relaxing_made_from_the_r2scan_host": {"lattice_angstrom": [[10.888, -0.079, 0.118], [-0.082, 11.377, -0.015], [0.118, -0.008, 10.495]], "positions_angstrom": {"Al1": [5.5, 3.49, 6.56], "Al2": [3.25, 6.73, 4.83], "Al3": [6.66, 0.63, 7.4], "Al4": [5.58, 9.27, 8.54], "Al5": [2.95, 8.2, 7.09], "Al6": [7.07, 10.8, 4.66], "Al7": [3.41, 3.93, 8.96], "Al8": [7.32, 7.3, 9.79], "Al9": [5.55, 6.61, 2.05], "Al10": [2.22, 10.09, 4.27], "Al11": [3.29, 8.35, 0.02], "Al12": [9.61, 1.82, 4.29], "Al13": [3.8, 2.05, 1.01], "Al14": [4.62, 9.95, 5.51], "Al15": [9.02, 7.96, 2.28], "Al16": [9.33, 3.24, 0.22], "Al17": [4.74, 3.98, 3.48], "Al18": [0.73, 3.46, 8.5], "Al19": [0.29, 7.69, 0.63], "Al20": [0.45, 5.85, 3.08], "Al21": [9.62, 0.6, 8.81], "Al22": [5.57, 4.76, 10.39], "Al23": [9.42, -0.14, 6.18], "Al24": [1.47, 1.46, 10.24], "Al25": [2.8, 3.67, 5.83], "Al26": [2.96, 6.21, 1.85], "Al27": [4.69, -0.07, 9.98], "O28": [5.91, 11.35, 5.91], "O29": [1.87, 6.25, 0.49], "O30": [9.1, 10.78, 9.96], "O31": [1.72, 8.86, 0.59], "O32": [4.51, 9.3, 7.14], "O33": [0.99, 4.33, 2.47], "O34": [4.35, 5.15, 2.04], "O35": [3.22, 8.73, 5.03], "O36": [10.42, 9.11, 1.55], "O37": [6.43, 4.31, 2.99], "O38": [10.54, 5.6, 7.31], "O39": [1.7, 6.98, 6.1], "O40": [3.65, 11.17, 4.59], "O41": [5.31, 0.79, 0.88], "O42": [8.51, 4.02, 7.63], "O43": [0.67, 11.32, 0.34], "O44": [1.83, 0.62, 6.98], "O45": [5.75, 11.18, 8.64], "O46": [1.2, 3.31, 6.74], "O47": [8.55, 3.14, 4.03], "O48": [3.86, 3.46, 7.25], "O49": [7.46, 1.96, 1.91], "O50": [10.23, 4.3, 9.44], "O51": [8.65, 0.37, 4.58], "O52": [5.95, 7.41, 8.39], "O53": [0.13, 1.73, 8.78], "O54": [10.65, 5.82, 4.75], "O55": [7.1, 9.13, 9.48], "O56": [8.29, 8.26, 0.65], "O57": [6.04, 5.1, 6.8], "O58": [0.31, 7.16, 9.46], "O59": [4.07, 7.54, 1.37], "O60": [4.59, 5.35, 8.96], "O61": [3.29, 0.87, 10.16], "O62": [10.76, 2.5, 0.82], "O63": [1.71, 10.34, 2.67], "O64": [2.11, 6.65, 3.3], "O65": [5.18, 2.76, 5.01], "O66": [10.33, 6.69, 2.04], "O67": [6.23, 6.29, 0.43], "O68": [0.82, 10.29, 5.3], "O69": [8.49, 6.39, 8.93], "O70": [5.0, 6.9, 3.96], "O71": [6.0, 9.29, 4.45], "O72": [4.32, 2.37, 2.73], "O73": [2.09, 2.12, 1.46], "O74": [2.94, 7.51, 8.95], "O75": [10.37, 10.71, 7.55], "O76": [4.47, 9.56, 9.96], "O77": [8.22, 9.8, 5.94], "O78": [1.95, 5.09, 8.53], "O79": [2.09, 2.92, 9.43], "O80": [8.64, 4.15, 1.52], "O81": [7.24, 10.61, 1.37], "O82": [10.53, 1.4, 5.81], "O83": [4.4, 3.42, 10.45], "O84": [9.08, 8.65, 3.85], "O85": [10.01, 7.87, 6.25], "O86": [4.07, 6.78, 6.61], "O87": [3.51, 4.82, 4.71], "O88": [7.44, 7.35, 5.41], "O89": [6.46, 2.4, 7.64], "O90": [2.37, 2.19, 4.96], "O91": [6.1, 0.36, 3.41], "O92": [8.39, 0.65, 7.43], "O93": [6.95, 4.0, 9.73], "O94": [1.82, 9.41, 7.62], "O95": [7.05, 7.41, 2.75], "O96": [10.97, 1.81, 3.29], "O97": [8.54, 2.11, 9.55], "Si98": [5.19, 6.17, 7.63], "Si99": [6.59, 0.62, 1.87], "Si100": [9.37, 5.23, 8.34], "Si101": [0.11, 6.65, 5.99], "Si102": [1.21, 1.78, 6.04], "Si103": [7.61, 3.11, 8.62], "Si104": [8.76, 8.36, 5.39], "Si105": [0.76, 2.8, 2.06], "Si106": [6.39, 7.7, 4.22], "Si107": [1.0, 10.53, 6.9], "Si108": [7.76, 3.45, 2.67], "Si109": [1.74, 6.44, 9.34], "Si110": [7.97, 9.81, 0.13], "Si111": [0.88, 10.13, 1.33], "As112": [4.6, 1.28, 4.13]}}, "gap_in_hse06_ev": 5.77, "gap_in_r2scan_ev": 4.63, "levels": [{"charges": "+2/+1", "above_valence_edge_in_hse06_ev": 1.55, "below_conduction_edge_in_hse06_ev": 4.22, "above_valence_edge_in_r2scan_ev": 0.52}, {"charges": "+1/0", "above_valence_edge_in_hse06_ev": 1.26, "below_conduction_edge_in_hse06_ev": 4.51, "above_valence_edge_in_r2scan_ev": 0.46}, {"charges": "0/−1", "above_valence_edge_in_hse06_ev": 4.03, "below_conduction_edge_in_hse06_ev": 1.74, "above_valence_edge_in_r2scan_ev": 3.15}, {"charges": "+2/0", "above_valence_edge_in_hse06_ev": 1.41, "below_conduction_edge_in_hse06_ev": 4.37, "above_valence_edge_in_r2scan_ev": 0.49}], "vertical_levels": [{"from_charge": "+2", "to_charge": "+1", "above_valence_edge_in_hse06_ev": 4.04, "below_conduction_edge_in_hse06_ev": 1.73}, {"from_charge": "+1", "to_charge": "+2", "above_valence_edge_in_hse06_ev": -0.63, "below_conduction_edge_in_hse06_ev": 6.4, "notes_on_hse06": ["Here it lies within the valence band."]}, {"from_charge": "+1", "to_charge": "0", "above_valence_edge_in_hse06_ev": 2.94, "below_conduction_edge_in_hse06_ev": 2.83}, {"from_charge": "0", "to_charge": "+1", "above_valence_edge_in_hse06_ev": -0.23, "below_conduction_edge_in_hse06_ev": 6.0, "notes_on_hse06": ["Here it lies within the valence band."]}, {"from_charge": "0", "to_charge": "−1", "above_valence_edge_in_hse06_ev": 6.49, "below_conduction_edge_in_hse06_ev": -0.72, "notes_on_hse06": ["Here it lies within the conduction band."]}, {"from_charge": "−1", "to_charge": "0", "above_valence_edge_in_hse06_ev": 1.89, "below_conduction_edge_in_hse06_ev": 3.88}], "u_by_charge_in_hse06_ev": {"+1": -0.3, "0": 2.77}, "states_in_hse06": [{"charge": "+2", "unpaired_electrons": 0, "lowest_of_the_charges_tried_at_fermi_levels": "below 1.41 eV", "formation_energy_in_r2scan_ev": 5.24, "correction_included_in_hse06_ev": 1.15, "bonds_of_the_added_As": "O at 1.68, O at 1.71, O at 1.71, O at 1.78 Å", "other_minima": [{"uncorrected_energy_over_this_in_hse06_ev": 1.2, "unpaired_electrons": 2, "carriers": "some trapped elsewhere in the film"}], "unpaired_electrons_tried_in_either_method": [0, 2], "starts": {"HSE06": 3, "r²SCAN": 14}, "largest_force_ev_per_angstrom": 0.017, "relaxed_positions_of_atoms_that_moved_over_0.15_angstrom": {"Al6": [7.18, 10.65, 4.76], "Al13": [3.73, 2.04, 0.84], "Al17": [4.68, 4.17, 3.41], "O37": [6.38, 4.19, 3.1], "O65": [5.25, 2.46, 5.16], "O72": [4.25, 2.38, 2.87]}}, {"charge": "+1", "unpaired_electrons": 1, "carriers": "on or beside the defect", "formation_energy_in_r2scan_ev": 5.76, "correction_included_in_hse06_ev": 0.37, "bonds_of_the_added_As": "O at 1.78, O at 1.90, O at 1.92, O at 1.94 Å", "atoms_with_most_spin": [{"atom": "As112", "spin": 0.31}, {"atom": "O40", "spin": 0.22, "from_the_added_atom_angstrom": 1.9, "bonds": "Al at 1.83, Al at 1.85, As at 1.90 Å"}, {"atom": "O65", "spin": 0.21, "from_the_added_atom_angstrom": 1.9, "bonds": "Al at 1.77, As at 1.92, Al at 1.96 Å"}], "unpaired_electrons_tried_in_either_method": [1], "starts": {"HSE06": 1, "r²SCAN": 15}, "largest_force_ev_per_angstrom": 0.01, "relaxed_positions_of_atoms_that_moved_over_0.15_angstrom": {"O40": [3.65, 11.05, 4.47], "O65": [5.36, 2.94, 4.96]}}, {"charge": "0", "unpaired_electrons": 0, "carriers": "on or beside the defect", "lowest_of_the_charges_tried_at_fermi_levels": "above 1.41 eV and below 4.03 eV", "formation_energy_in_r2scan_ev": 6.22, "bonds_of_the_added_As": "O at 1.83, O at 1.96, O at 2.17, O at 2.23 Å", "unpaired_electrons_tried_in_either_method": [0, 2], "starts": {"HSE06": 1, "r²SCAN": 21}, "largest_force_ev_per_angstrom": 0.029, "relaxed_positions_of_atoms_that_moved_over_0.15_angstrom": {"Al1": [5.59, 3.65, 6.63], "Al10": [2.15, 9.94, 4.25], "Al17": [4.8, 4.13, 3.5], "O37": [6.42, 4.34, 2.74], "O40": [3.58, 10.98, 4.49], "O57": [6.13, 5.22, 7.0], "O65": [5.35, 3.28, 4.98], "O87": [3.37, 4.9, 4.69], "O91": [6.21, 0.25, 3.4], "O96": [10.97, 1.99, 3.34], "As112": [4.46, 1.4, 4.39]}}, {"charge": "−1", "unpaired_electrons": 1, "carriers": "on or beside the defect", "lowest_of_the_charges_tried_at_fermi_levels": "above 4.03 eV", "formation_energy_in_r2scan_ev": 9.37, "correction_included_in_hse06_ev": 0.11, "bonds_of_the_added_As": "O at 1.96, O at 2.02, O at 2.02 Å", "atoms_with_most_spin": [{"atom": "As112", "spin": 0.73}], "unpaired_electrons_tried_in_either_method": [1], "starts": {"HSE06": 1, "r²SCAN": 27}, "largest_force_ev_per_angstrom": 0.013, "relaxed_positions_of_atoms_that_moved_over_0.15_angstrom": {"Al1": [5.59, 3.61, 6.68], "Al9": [5.57, 6.74, 1.99], "Al10": [2.09, 9.82, 4.37], "Al17": [4.81, 4.14, 3.49], "Al22": [5.52, 4.8, 10.54], "Al25": [3.17, 3.57, 5.73], "O30": [9.25, 10.77, 9.92], "O34": [4.43, 5.26, 1.88], "O35": [3.17, 8.52, 5.09], "O40": [3.38, 10.91, 4.91], "O46": [1.38, 3.27, 6.7], "O55": [7.21, 9.17, 9.32], "O57": [6.13, 5.19, 7.02], "O60": [4.55, 5.42, 9.09], "O63": [1.65, 10.18, 2.76], "O65": [5.01, 3.26, 5.11], "O68": [0.67, 10.15, 5.33], "O71": [5.96, 9.21, 4.57], "O72": [4.26, 2.71, 2.65], "O81": [7.22, 10.68, 1.11], "O87": [3.32, 4.9, 4.58], "O91": [6.26, 0.05, 3.33], "As112": [3.84, 1.12, 3.83]}}], "notes_on_the_results": {"warnings": ["HSE06 often shares a hole between two O in silica, as at five of our six sites of Al there, where spin resonance finds it on one."]}}